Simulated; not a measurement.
{"formula": "TaNb2B4", "space_group": "Immm", "property": "optical response and colour of a metal", "method": {"name": "r²SCAN", "program": "dft", "known_error": "In our tests on 21 metals, its reflectance near 633 nm missed the measured one by 4 percentage points in the median, but by 19 to 28 in copper, TiN and AuAl₂, and in an earlier test by 38 in VN."}, "notes": ["The spectrum is that of independent particles, without local fields or spin–orbit coupling. The free electrons' damping isn't calculated, but taken as 0.1 eV. The transitions between bands are smeared by 0.1 eV, and their lifetimes, which would smooth peaks and dips, are left out.", "A reflectance is a flat surface's at normal incidence, and the colour is that of its mirror reflection in daylight. They and ε are means over polarisations. The film is free-standing and has that mean ε, and the sunlight is AM1.5G. The sphere is far smaller than the wavelength, and a value for a range is a mean over photon energy.", "The lowest plasmon is taken as the first energy at which ε₁ rises through zero with an ε₂ under 2, or under 5 if that zero is sharp. The strongest peak of energy loss can lie far higher. Over 8 eV ε₁ often grazes zero, so the plasmon can be many eV wide, and another zero could have counted. Its energy hasn't been tested against measurement."], "values": {"unscreened_plasma_energy_of_free_electrons_eV": 5.92, "least_unscreened_plasma_energy_over_polarisations_eV": 5.57, "polarisation_of_plasmon_and_onset": "along a", "lowest_plasmon_eV": 23.52, "interband_onset_eV": null, "reflectance_percent": {"450 nm": 48, "550 nm": 50, "633 nm": 53, "650 nm": 53}, "permittivity_at_633_nm": {"ε1": -0.24, "ε2": 18}, "interband_ε2": {"0.5 eV": 60, "0.75 eV": 45, "1 eV": 32, "1.25 eV": 22, "1.5 eV": 21, "2 eV": 18, "3 eV": 16, "5 eV": 12}, "plasmonic_quality_−ε1/ε2_at_633_nm": 0.01, "colour_CIELAB": {"L*": 76, "a*": 1, "b*": 2, "C*": 2}, "sunlight_absorbed_by_an_opaque_piece_percent": 39, "daylight_through_a_10_nm_film_percent": 25, "width_of_hyperbolic_range_eV": 0.0, "absorption_of_a_small_sphere_in_water_um2_per_um3": {"400 to 700 nm": 14, "700 to 1350 nm": 5.5}, "mean_interband_ε2_from_800_to_2500_nm": 34}, "structure": {"cell": {"a": 3.141, "b": 3.292, "c": 14.081}, "sites": [["Ta", "2a", 0, 0, 0], ["Nb", "4j", 0.5, 0, 0.1849], ["B", "4i", 0, 0, 0.436], ["B", "4j", 0.5, 0, 0.3683]], "relaxed_in": "r²SCAN", "starting_structure": "a calculated one from the Open Quantum Materials Database"}, "ground_state": {"method": "r²SCAN", "program": "dft", "energy_above_hull_meV_per_atom": 15, "magnetic_order": "none"}, "notes_on_the_results": {"notes": ["The free electrons' plasma energy is 5.92 eV (6.4 along a, 5.8 along b and 5.6 along c). The plasmon is given for light polarised along a, where the crystal conducts best. That polarisation's ε₁ first rises through zero at 2.07 eV, but with an ε₂ of 15 that is too damped to count as a plasmon. The lowest zero that is sharp, or has little loss, is the plasmon at 23.52 eV.", "For light polarised along a, the ε₂ of the transitions between bands is already over 1 at 0.3 eV, the lowest energy that is looked at, so no onset is given. A clear window, in which it stays under 1 just above the plasmon, is looked for only where the plasmon lies under 5 eV.", "At 633 nm, by axis, ε is −2.0 + 16i along a, 0.59 + 19i along b and 0.69 + 20i along c.", "The absorption of a small sphere of it in water has no strong, clear peak between 0.5 and 5 eV, but rises to 40 μm² per μm³ by 5 eV. The sphere's plasmon needs ε₁ near −3.5 and a small ε₂.", "From 5.58 eV to 7.90 eV, ε₁ is negative for one polarisation and positive for another, and that is the widest of several such stretches. But to count as hyperbolic it has to be larger in size than ε₂ in both, and no such range is 0.05 eV wide. Within that stretch it comes nearest at 6.37 eV, where ε is 1.3 + 8.0i along a, −1.4 + 8.6i along b and −0.01 + 8.4i along c."]}, "run_times": {"this_property": ["r²SCAN single point with independent-particle optics (7 atoms, 800 k-points, 40 empty bands): 28 min on 4 vCPUs (AMD EPYC)."]}}